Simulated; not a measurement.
{"formula": "BaFeNiP2", "space_group": "I-4m2", "property": "band gap", "method": {"name": "HSE06, without phonons or spin–orbit coupling", "program": "dft", "known_error": "In our tests HSE06 closed several narrow gaps, of up to 0.3 eV, and an optical one of 0.75 eV. A zero can also be false where the real crystal has a lower symmetry."}, "notes": ["The run keeps the crystal's symmetry, so it could miss a gap that needs orbitals or charges to order.", "The remaining notes are on the crystal's structure and ground state.", "r²SCAN can give a metal moments that are too large, or that the real one lacks, and can choose the wrong order."], "structure": {"cell": {"a": 3.889, "c": 12.329}, "sites": [["Ba", "2a", 0, 0, 0], ["Fe", "2c", 0, 0.5, 0.25], ["Ni", "2d", 0, 0.5, 0.75], ["P", "4e", 0, 0, 0.342]], "relaxed_in": "r²SCAN", "starting_structure": "a calculated one from the Open Quantum Materials Database"}, "values": {"band_gap_eV": 0.0}, "ground_state": {"method": "r²SCAN", "program": "dft", "energy_above_hull_meV_per_atom": 0, "band_gap_eV": 0.0, "magnetic_order": "antiferromagnetic"}, "run_times": {"this_property": ["HSE06 single point with band energies (10 atoms, 90 k-points, bands at 10 k-points, spin-polarised): 55 s on 16 vCPUs (AMD EPYC).", "HSE06 single point (10 atoms, 90 k-points, spin-polarised): 35 s on 16 vCPUs (AMD EPYC).", "Together these used 24 vCPU-minutes."]}}